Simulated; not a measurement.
{"series": "Zn adatoms on Si(111), with different endings", "what_changes": "the surface's ending", "about": "These values are gathered from the members' own records, and the series may have further members that aren't given here. A pair of members is compared in the methods that have both. The methods disagree on it if two put it in opposite orders, each by more than any stated margin, and it's otherwise too close to tell if one is within that margin. Signs are counted likewise. A percentage is null where the mean size is within the margin. Agreement between methods doesn't show that they're right.", "quantities": [{"quantity": "barrier for hopping, in the easiest direction, in eV", "methods_and_checks": ["Plane-wave PAW in the DFT code. Sites and paths were searched on a learned potential that was corrected to each member's first method, and were converged in every semilocal one, while any hybrid's values are single points. A barrier for hopping is the highest saddle on the lowest route that was found from the adatom's lowest site to a copy of it, less that site's energy. On flat faces, mostly of metals, r²SCAN+rVV10's barriers have a median error of 26% against 87 measurements, which misses our mark of 20%. Only 9 of them weren't on metals."], "members": [{"member": "Si(111), with one CH₃ on each top Si atom", "note": "Its own record lists a doubt. The search's lowest site opens no bond of the surface's caps. A separate start, with the atom inside one of the surface's bonds to H, ended with one C–H bond open, 0.27 eV higher in r²SCAN+rVV10. That is only a local minimum, and other such structures, which can be far lower, weren't sought.", "r²SCAN+rVV10": 0.006, "rev-vdW-DF2": 0.004, "PBEsol": 0.003}, {"member": "Si(111), with one Cl on each top Si atom", "note": "Its own record lists a doubt.", "r²SCAN+rVV10": 0.009, "rev-vdW-DF2": 0.007, "PBEsol": 0.007, "HSE06": 0.008}, {"member": "Si(111), with one F on each top Si atom", "r²SCAN+rVV10": 0.014, "rev-vdW-DF2": 0.01, "PBEsol": 0.01, "HSE06": 0.006}, {"member": "Si(111), with one H on each top Si atom", "note": "Its own record lists a doubt, and the adatom is only metastable on the surface. The search's lowest site opens no bond of the surface's caps. A separate start, with the atom inside one of the surface's bonds to H, ended with one Si–H bond open, 0.44 eV lower in r²SCAN+rVV10. So any barriers are those of a metastable adatom, and the barrier to that reaction wasn't calculated. Any adsorption energy in this series is that of the opened structure.", "r²SCAN+rVV10": 0.013, "rev-vdW-DF2": 0.006, "PBEsol": 0.021}], "agreement": {"margin": 0.02, "all methods": {"on_each_member's_sign": {"agree": 0, "disagree": 0, "too_close_to_tell": 4}, "on_each_pair's_order": {"agree": 0, "disagree": 0, "too_close_to_tell": 6}}, "rev-vdW-DF2 against r²SCAN+rVV10": {"on_each_member's_sign": {"agree": 0, "disagree": 0, "too_close_to_tell": 4}, "on_each_pair's_order": {"agree": 0, "disagree": 0, "too_close_to_tell": 6}, "mean_difference": -0.00375, "mean_absolute_difference_as_percent_of_the_mean_size": null, "mean_absolute_difference_in_changes_between_members_as_percent_of_their_mean_size": null}, "PBEsol against r²SCAN+rVV10": {"on_each_member's_sign": {"agree": 0, "disagree": 0, "too_close_to_tell": 4}, "on_each_pair's_order": {"agree": 0, "disagree": 0, "too_close_to_tell": 6}, "mean_difference": -0.00025, "mean_absolute_difference_as_percent_of_the_mean_size": null, "mean_absolute_difference_in_changes_between_members_as_percent_of_their_mean_size": null}, "HSE06 against r²SCAN+rVV10": {"on_each_member's_sign": {"agree": 0, "disagree": 0, "too_close_to_tell": 2}, "on_each_pair's_order": {"agree": 0, "disagree": 0, "too_close_to_tell": 1}, "mean_difference": -0.0045, "mean_absolute_difference_as_percent_of_the_mean_size": null, "mean_absolute_difference_in_changes_between_members_as_percent_of_their_mean_size": null}}}, {"quantity": "adsorption energy, in eV", "methods_and_checks": ["Plane-wave PAW in the DFT code. Sites and paths were searched on a learned potential that was corrected to each member's first method, and were converged in every semilocal one, while any hybrid's values are single points. An adsorption energy is from the clean slab and the free atom, and is negative where the atom binds. Against 26 measured adsorption energies of metal atoms, nearly all on metals, r²SCAN+rVV10's median error is 26% (0.53 eV; always guessing the measured median gives 15%), and it binds too strongly in 21. That misses our mark of 10%."], "members": [{"member": "Si(111), with one CH₃ on each top Si atom", "note": "Its own record lists a doubt. The search's lowest site opens no bond of the surface's caps. A separate start, with the atom inside one of the surface's bonds to H, ended with one C–H bond open, 0.27 eV higher in r²SCAN+rVV10. That is only a local minimum, and other such structures, which can be far lower, weren't sought.", "r²SCAN+rVV10": -0.109, "rev-vdW-DF2": -0.097, "PBEsol": -0.041, "HSE06+D3(BJ)": -0.191}, {"member": "Si(111), with one Cl on each top Si atom", "note": "Its own record lists a doubt.", "r²SCAN+rVV10": -0.105, "rev-vdW-DF2": -0.102, "PBEsol": -0.048, "HSE06+D3(BJ)": -0.196}, {"member": "Si(111), with one F on each top Si atom", "r²SCAN+rVV10": -0.091, "rev-vdW-DF2": -0.099, "PBEsol": -0.032, "HSE06+D3(BJ)": -0.189}, {"member": "Si(111), with one H on each top Si atom", "note": "Its own record lists a doubt, and the adatom is only metastable on the surface. The search's lowest site opens no bond of the surface's caps. A separate start, with the atom inside one of the surface's bonds to H, ended with one Si–H bond open, 0.44 eV lower in r²SCAN+rVV10. So any barriers are those of a metastable adatom, and the barrier to that reaction wasn't calculated. Any adsorption energy in this series is that of the opened structure.", "r²SCAN+rVV10": -0.537, "rev-vdW-DF2": -0.178, "PBEsol": -0.433}], "agreement": {"margin": 0.02, "all methods": {"on_each_member's_sign": {"agree": 4, "disagree": 0}, "on_each_pair's_order": {"agree": 3, "disagree": 0, "too_close_to_tell": 3}}, "rev-vdW-DF2 against r²SCAN+rVV10": {"on_each_member's_sign": {"agree": 4, "disagree": 0}, "on_each_pair's_order": {"agree": 3, "disagree": 0, "too_close_to_tell": 3}, "mean_difference": 0.0915, "mean_absolute_difference_as_percent_of_the_mean_size": 45.4, "mean_absolute_difference_in_changes_between_members_as_percent_of_their_mean_size": 82.7}, "PBEsol against r²SCAN+rVV10": {"on_each_member's_sign": {"agree": 4, "disagree": 0}, "on_each_pair's_order": {"agree": 3, "disagree": 0, "too_close_to_tell": 3}, "mean_difference": 0.072, "mean_absolute_difference_as_percent_of_the_mean_size": 34.2, "mean_absolute_difference_in_changes_between_members_as_percent_of_their_mean_size": 11.2}, "HSE06+D3(BJ) against r²SCAN+rVV10": {"on_each_member's_sign": {"agree": 3, "disagree": 0}, "on_each_pair's_order": {"agree": 0, "disagree": 0, "too_close_to_tell": 3}, "mean_difference": -0.0903, "mean_absolute_difference_as_percent_of_the_mean_size": 88.9, "mean_absolute_difference_in_changes_between_members_as_percent_of_their_mean_size": null}}}]}